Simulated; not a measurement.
{"formula": "Hf3Zr4Co2", "space_group": "C2/m", "property": "plasma frequency and Fermi velocity", "method": {"name": "r²SCAN", "program": "The DFT code and BoltzTraP2 26.3.1", "known_error": "In our tests on 28 metals, its plasma frequencies missed the measured ones by 13% in the median and were mostly too high, most of all in the magnets Fe and FeSn, at 1.7 and 2.6 times the measured."}, "notes": ["BoltzTraP2 interpolated the bands from 2318 irreducible k-points. The sums over the Fermi surface are at 300 K, without spin–orbit coupling. The plasma frequency is Drude's, unscreened. All electrons are taken to have one mean free path λ, which isn't calculated. Correlations that make electrons heavier are left out.", "The remaining notes are on the crystal's structure and ground state.", "r²SCAN puts the magnetic metals Cr, Fe and Co too low in energy beside many of their compounds, so one that has been made can seem unstable, most of all where that element is among its competing phases."], "structure": {"cell": {"a": 16.157, "b": 3.214, "c": 7.982, "beta": 116.86}, "sites": [["Hf", "2a", 0, 0, 0], ["Hf", "4i", 0.0761, 0, 0.694], ["Zr", "4i", 0.2353, 0, 0.1747], ["Zr", "4i", 0.3844, 0, 0.6182], ["Co", "4i", 0.386, 0, 0.0365]], "relaxed_in": "r²SCAN", "starting_structure": "a calculated one from the Alexandria database"}, "values": {"plasma_frequency_eV": 2.49, "rms_fermi_velocity_1e5_m_per_s": 2.28, "resistivity_times_mean_free_path_1e-16_ohm_m2": 19.3, "lowest_plasma_frequency_eV": 1.84, "highest_plasma_frequency_eV": 3.23, "resistivity_times_mean_free_path_along_best_axis_1e-16_ohm_m2": 12.0, "resistivity_times_mean_free_path_along_worst_axis_1e-16_ohm_m2": 32.8}, "ground_state": {"method": "r²SCAN", "program": "dft", "energy_above_hull_meV_per_atom": 135, "magnetic_order": "none"}, "notes_on_the_results": {"notes": ["The plasma frequency is 3.23 eV along b, 2.17 along a and 1.84 normal to the ab plane, with a root mean square of 2.49. On their own k-mesh, these sums have 0.94 states per eV and atom at the Fermi level.", "The resistivity times λ is 12.0 × 10⁻¹⁶ Ω m² along b, 24.2 along a and 32.8 normal to the ab plane, with a harmonic mean of 19.3."]}, "run_times": {"this_property": ["r²SCAN single point with band energies, 8 runs (9 atoms, 240 k-points): from 22 s (bands at 305 k-points) to 62 s (bands at 1,159 k-points) on 16 vCPUs (Intel Xeon), summing to 6.0 min.", "BoltzTraP2, band interpolation and Boltzmann transport, 4 runs (9 atoms, 9 bands): from 3 s (128 irreducible k-points) to 26 s (2,318 irreducible k-points) on 4 vCPUs (AMD EPYC), summing to 40 s.", "Together these used 98 vCPU-minutes."]}}